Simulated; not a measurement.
{"formula": "Sr3MoO6", "space_group": "C2/m", "property": "band gap under pressure", "method": {"name": "r²SCAN, from cells of slightly less and more volume with the shape and atoms relaxed, at 0 K", "program": "dft", "known_error": "In our tests of r²SCAN on nine mostly stiff crystals without moments, the gap's dE/d ln V was on average 1.0 eV from the measured one and its dE/dP 7 meV per GPa, though a soft crystal's error per GPa can be many times that."}, "notes": ["The remaining notes are on the crystal's structure and ground state.", "The gap in r²SCAN is typically 20 to 30% too narrow, by our tests."], "values": {"gap_slope_with_pressure_meV_per_GPa": 10.7, "gap_slope_with_log_volume_eV": -1.19, "least_direct_gap_slope_with_log_volume_eV": -2.35, "hydrostatic_bulk_modulus_GPa": 111}, "structure": {"cell": {"a": 10.072, "b": 5.887, "c": 5.981, "beta": 123.44}, "sites": [["Sr", "2a", 0, 0, 0], ["Sr", "4i", 0.2442, 0, 0.7227], ["Mo", "2d", 0, 0.5, 0.5], ["O", "4i", 0.2882, 0, 0.1796], ["O", "8j", 0.064, 0.271, 0.3481]], "relaxed_in": "r²SCAN", "starting_structure": "a calculated one from the Alexandria database"}, "ground_state": {"method": "r²SCAN", "program": "dft", "energy_above_hull_meV_per_atom": 32, "band_gap_eV": 2.58, "magnetic_order": "none"}, "notes_on_the_results": {"notes": ["With 2% less and more volume (steps of 0.02 in ln V), and the shape and atoms relaxed, the pressure changes by +2.33 and −2.12 GPa, which is a bulk modulus of 111 GPa. Each 1% of volume changes a by 0.35%, b by 0.41% and c by 0.20%, and the angles too.", "The r²SCAN gap changes by +24 meV when squeezed and by −24 meV when stretched, so dE/d ln V is −1.19 eV and dE/dP is 10.7 meV per GPa.", "The least direct gap changes by +47 meV when squeezed and by −47 meV when stretched, so its dE/d ln V is −2.35 eV and its dE/dP is 21.0 meV per GPa.", "The remaining notes are on the crystal's structure and ground state.", "The crystal lies 32 meV per atom above another structure of this formula, one built by analogy with a form of Sr₃WO₆, in space group P1."]}, "run_times": {"this_property": ["r²SCAN relaxation in a fixed cell, 9 runs (10 atoms, 294 k-points): from 9 s (1 step) to 15 s (4 steps) on 16 vCPUs (AMD EPYC), summing to 1.7 min.", "r²SCAN single point with band energies, 3 runs (10 atoms, 4×4×4 k-mesh, bands at 74 k-points): 10 to 13 s each on 4 vCPUs (AMD EPYC), summing to 35 s.", "Together these used 30 vCPU-minutes."]}}